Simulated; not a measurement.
{"formula": "SrNb(PO4)2", "space_group": "C2/m", "property": "phonon spectrum", "method": {"name": "harmonic phonons by finite displacements in r²SCAN", "program": "Our DFT code for the forces and phonopy 4.13 for the interpolation, with our own scripts for the force constants and sums", "known_error": "In our tests of r²SCAN, 11 of 136 crystals with a measured structure had an imaginary mode, and in 7 crystals whose lowest mode was at 20i to 73i cm⁻¹, VASP's lay within 9 cm⁻¹ of it."}, "notes": ["The force constants are from frozen waves at 8 distinct wavevectors, on a superlattice that is at least 9 Å across.", "Its magnetic state has less symmetry than its space group, as has any distortion that comes with it, which can split modes, and where it makes two kinds of one named point, the softer is listed.", "The LO–TO splitting is from Born charges and ε∞ found by perturbation theory in our DFT code with PBEsol+U, on the crystal as relaxed in PBEsol+U, with a U of 3.5 eV on Nb, so the longitudinal modes and the highest frequency are less sure than the rest.", "The optical frequencies at Γ are without the shift of the longitudinal modes.", "The zone's boundary is listed only where a wave doubles the cell.", "The dispersion's lines are in the reciprocal axes of the conventional cell, and run from Γ up to the wave that doubles the primitive cell. A point with * is interpolated, which is least sure for the lowest branches, and can make a real mode imaginary. At ζ = 0 the longitudinal modes have their shift for that direction. On a superlattice under 10 Å across, a low mode with * can be off by half or more, as one was in our test of HfVGe. The moments make some equivalent directions unlike. Each line is only one of those, and its indices don't say which.", "A negative frequency is an imaginary one.", "Wavevectors q are in the reciprocal axes of the conventional cell.", "The remaining notes are on the crystal's structure and ground state.", "r²SCAN can choose the wrong magnetic order, or give one to a crystal that really has none."], "caution": "Some of these results are doubtful; see the notes after them.", "values": {"has_imaginary_modes": true, "most_imaginary_frequency_cm-1": -53, "most_imaginary_at": "q = (1, 0, 1/2)", "highest_frequency_cm-1": 1200, "optical_frequencies_at_gamma_cm-1": [-18, 93, 121, 128, 135, 147, 195, 199, 213, 219, 262, 266, 269, 356, 381, 419, 421, 432, 459, 514, 516, 571, 576, 649, 657, 922, 936, 964, 988, 988, 1024, 1124, 1196], "highest_longitudinal_frequency_at_gamma_cm-1": 1200, "frequencies_at_zone_boundary_cm-1": {"q = (1, 0, 1/2)": [-53, 77, 90, 122, 123, 132, 146, 153, 161, 172, 193, 242, 245, 248, 260, 271, 299, 344, 387, 438, 462, 469, 524, 542, 571, 582, 640, 685, 932, 969, 994, 994, 995, 1104, 1136, 1169], "q = (0, 0, 1/2)": [-48, 56, 73, 77, 96, 115, 116, 128, 181, 181, 190, 216, 231, 246, 272, 276, 352, 388, 422, 434, 457, 458, 516, 516, 571, 576, 655, 673, 930, 935, 965, 987, 1008, 1024, 1196, 1198], "q = (1/2, 1/2, 0)": [-27, 68, 75, 113, 120, 130, 155, 159, 192, 209, 214, 234, 236, 246, 267, 275, 312, 350, 395, 408, 462, 469, 509, 537, 584, 591, 641, 662, 914, 949, 987, 995, 995, 1136, 1144, 1150], "q = (1, 0, 0)": [-17, 44, 93, 111, 116, 133, 141, 171, 171, 180, 185, 231, 241, 248, 268, 272, 302, 339, 407, 439, 442, 469, 525, 542, 567, 585, 655, 675, 926, 968, 994, 995, 995, 1109, 1149, 1159], "q = (1/2, 1/2, 1/2)": [55, 65, 83, 102, 125, 143, 146, 165, 175, 208, 210, 234, 238, 248, 265, 271, 312, 353, 396, 405, 465, 468, 509, 534, 574, 599, 650, 656, 914, 948, 983, 998, 998, 1114, 1151, 1156]}, "dispersion_cm-1": {"(ζ, 0, 0)": {"ζ = 0": [-18, 0, 0, 0, 99, 121, 128, 135, 150, 196, 199, 213, 219, 262, 269, 332, 356, 381, 421, 432, 447, 459, 516, 536, 571, 576, 650, 657, 936, 964, 986, 988, 1024, 1065, 1148, 1196], "ζ = 1/2*": [14, 54, 65, 77, 108, 116, 134, 142, 157, 188, 203, 223, 227, 250, 269, 293, 346, 350, 413, 435, 448, 464, 520, 538, 558, 591, 650, 674, 927, 970, 988, 993, 1001, 1095, 1150, 1179], "ζ = 1": [-17, 44, 93, 111, 116, 133, 141, 171, 171, 180, 185, 231, 241, 248, 268, 272, 302, 339, 407, 439, 442, 469, 525, 542, 567, 585, 655, 675, 926, 968, 994, 995, 995, 1109, 1149, 1159]}, "(0, ζ, 0)": {"ζ = 0": [0, 0, 0, 59, 93, 121, 128, 135, 147, 195, 199, 213, 219, 266, 269, 337, 356, 381, 419, 421, 458, 459, 514, 516, 571, 579, 649, 657, 922, 936, 988, 988, 1024, 1112, 1124, 1196], "ζ = 1/2*": [2, 64, 105, 121, 121, 135, 159, 166, 189, 195, 220, 232, 235, 241, 273, 275, 323, 342, 395, 404, 454, 475, 506, 536, 583, 588, 652, 654, 924, 935, 988, 993, 1015, 1121, 1137, 1159], "ζ = 2/3*": [-41, 47, 108, 122, 129, 148, 150, 162, 191, 200, 208, 216, 238, 256, 269, 270, 311, 335, 397, 416, 448, 474, 513, 534, 586, 588, 652, 663, 923, 948, 986, 998, 1008, 1122, 1144, 1147], "ζ = 1": [-17, 44, 93, 111, 116, 133, 141, 171, 171, 180, 185, 231, 241, 248, 268, 272, 302, 339, 407, 439, 442, 469, 525, 542, 567, 585, 655, 675, 926, 968, 994, 995, 995, 1109, 1149, 1159]}, "(0, 0, ζ)": {"ζ = 0": [-18, 0, 0, 0, 93, 121, 128, 135, 166, 199, 213, 215, 219, 262, 267, 269, 356, 386, 421, 432, 454, 459, 515, 516, 571, 576, 657, 669, 929, 936, 964, 988, 1007, 1024, 1192, 1196], "ζ = 1/4*": [-37, 34, 47, 59, 88, 123, 125, 130, 170, 194, 200, 217, 224, 253, 269, 274, 354, 387, 421, 433, 456, 458, 515, 516, 571, 576, 656, 671, 929, 935, 965, 988, 1008, 1024, 1194, 1197], "ζ = 1/2": [-48, 56, 73, 77, 96, 115, 116, 128, 181, 181, 190, 216, 231, 246, 272, 276, 352, 388, 422, 434, 457, 458, 516, 516, 571, 576, 655, 673, 930, 935, 965, 987, 1008, 1024, 1196, 1198]}}, "density_of_states": {"bin_width_cm-1": 100, "percent_of_modes": [9, 19, 16, 7, 10, 11, 6, 0, 0, 12, 3, 7, 0], "percent_imaginary": 0.9}, "mean_frequency_cm-1": null, "zero_point_energy_meV_per_atom": null, "vibrational_entropy_J_per_K_mol_atoms": null, "isochoric_heat_capacity_J_per_K_mol_atoms": null}, "structure": {"cell": {"a": 8.212, "b": 5.306, "c": 7.539, "beta": 93.9}, "sites": [["Sr", "2a", 0, 0, 0], ["Nb", "2c", 0, 0, 0.5], ["P", "4i", 0.3657, 0, 0.7266], ["O", "4i", 0.2338, 0, 0.5688], ["O", "4i", 0.2976, 0, 0.9067], ["O", "8j", 0.0306, 0.2596, 0.2952]], "relaxed_in": "r²SCAN", "starting_structure": "a calculated one from the Alexandria database"}, "ground_state": {"method": "r²SCAN", "program": "our DFT code", "energy_above_hull_meV_per_atom": 33, "magnetic_order": "antiferromagnetic"}, "notes_on_the_results": {"notes": ["There are imaginary modes at 6 of the 8 wavevectors that were calculated. The lowest calculated mode is 53i cm⁻¹ at q = (1, 0, 1/2). It has 67% of its kinetic energy on Sr and 31% on O, and moves the atoms mostly along b. Sr moves furthest. So the crystal would distort at 0 K, unless zero-point motion prevents it. Heat can make such a structure stable, which harmonic phonons can't show.", "The sums over the modes don't count as values, since they need every mode to be real. With every imaginary mode, which is 0.9% of all, taken as a real one of the same size, the sums over the zone give a mean frequency of 469 cm⁻¹, a zero-point energy of 87.2 meV per atom, and at 298 K an entropy of 18.8 and a heat capacity of 16.7 J/(K·mol of atoms). The lowest gap in the spectrum runs from 475 to 505 cm⁻¹.", "The forces are those of its calculated antiferromagnetic order at 0 K.", "The remaining notes are on the crystal's structure and ground state.", "Without a U, the gap in r²SCAN of a compound with moments on an open d shell can be several times too narrow."]}, "run_times": {"this_property": ["Our DFT code, r²SCAN single point, 178 runs (spin-polarised): from 28 s (24 atoms, 192 k-points) to 2.7 min (48 atoms, 96 k-points) on 16 vCPUs, summing to 3.7 h.", "Our DFT code, PBEsol+U single point, 3 runs (24 atoms, spin-polarised): from 9 s (36 k-points) to 22 s (128 k-points) on 16 vCPUs (AMD EPYC), summing to 40 s.", "Our DFT code, PBEsol+U single point, 2 runs (24 atoms, 16 k-points, spin-polarised, light settings): 11 s each on 4 vCPUs (AMD EPYC).", "Our DFT code, PBEsol+U search for the lowest filling of the orbitals, 2 runs (24 atoms, 12 k-points, spin-polarised, light settings): 8 to 37 s each on 4 vCPUs (AMD EPYC).", "Our DFT code, PBEsol+U relaxation (24 atoms, 36 k-points, spin-polarised, 8 steps): 22 s on 16 vCPUs (AMD EPYC).", "Our DFT code, PBEsol+U single point with band energies, 3 runs (24 atoms, 128 k-points, spin-polarised): from 24 s (bands at 15 k-points) to 47 s (bands at 146 k-points) on 16 vCPUs (AMD EPYC), summing to 97 s.", "Our DFT code, PBEsol+U DFPT permittivity and Born charges with their ground state (24 atoms, 54 k-points, further k-points of its own for the field's response, spin-polarised): 39 s on 16 vCPUs (AMD EPYC).", "phonopy, phonon spectrum and thermal properties from given force constants (12 atoms): 6 s on 4 vCPUs (AMD EPYC).", "phonopy, phonon density of states from given force constants (12 atoms): 3 s on 4 vCPUs (AMD EPYC).", "phonopy, phonon dispersion from given force constants (12 atoms): 2 s on 4 vCPUs (AMD EPYC).", "Together these used 60 vCPU-hours."]}}